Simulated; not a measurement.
{"formula": "BeSnP2", "space_group": "I-42d", "property": "point defect", "of": {"defect": "interstitial P"}, "method": {"name": "r²SCAN supercell at one k-point, searched from several starting structures in PBEsol, corrected for its size, and set against HSE06's band edges", "program": "VASP 6.6.1, with our DFT code for the band edges and the permittivity, and pydefect 0.10.1 for the correction", "known_error": "This sort of defect wasn't checked systematically, but donors' levels deeper than 0.1 eV were 0.4 eV from measured ones on average, and anion vacancies' 0.6 eV; formation energies were 0.5 eV off for Schottky and Frenkel pairs, nearly all in halides, and a like calculation of neutral oxygen vacancies was 0.8 eV off."}, "notes": ["Charges from +3 to −3 were calculated, in a supercell of 48 atoms whose images lie 10.1 Å apart. There, at one mean-value k-point, away from Γ, VASP relaxed 22 defect structures with PBEsol, and then, with r²SCAN, the best at each charge that the defect held. A relaxation stops, often at its first step in the second functional, once it is predicted to gain under 4 meV more in the first or 8 meV in the second, and that gain is counted. One that runs out of steps may have up to 50 meV left. The size correction (after Kumagai and Oba) uses a static permittivity of 11.7 to 11.8 by axis.", "Each charge's spin was chosen at a k-point that splits degenerate levels, and in PBEsol unless another came close there, so a higher one may be the true one. Only its likeliest places were calculated, so a lower one may have been missed. Only the nearest neighbours are listed, so longer bonds may be left out.", "The remaining notes are on the crystal's structure and ground state.", "The gap in r²SCAN is typically 20 to 30% too narrow, by our tests."], "caution": "Some of these results are doubtful; see the notes after them.", "values": {"host_band_gap_eV": 1.64, "stable_charges": [1, -1], "transition_levels": [{"charges": "+1/-1", "above_valence_band_eV": 1.2, "below_conduction_band_eV": 0.44}], "formation_energy_with_fermi_level_at_valence_band_top_eV": {"+2": 2.74, "+1": 2.23, "0": 3.64, "-1": 4.63}, "formation_energy_with_fermi_level_in_mid_gap_eV": 3.06, "growth_for_these_energies": {"favours_the_defect": "most", "chemical_potentials_from_elements_at_0_K_eV": {"P": -0.11}, "in_equilibrium_with": ["elemental Sn", "solid SnP from our own calculations"]}, "opposite_growth": {"chemical_potentials_from_elements_at_0_K_eV": {"P": -0.49}, "in_equilibrium_with": ["solid BeP₂ from the Materials Project", "solid Be₃P₂ (structure by analogy)"], "adds_to_formation_energy_eV": 0.38}, "capture_of_a_carrier": {"charge_before": -1, "captures": "hole", "zero_phonon_line_eV": 0.99, "relaxation_energy_eV": 0.23, "mean_phonon_energy_meV": 36, "huang_rhys_factor": 6.5, "classical_barrier_to_nonradiative_capture_eV": 0.63, "emission_peak_if_radiative_eV": 0.76, "emission_width_at_300_K_eV": 0.28}}, "structure": {"cell": {"a": 5.408, "c": 10.874}, "sites": [["Be", "4a", 0, 0, 0], ["Sn", "4b", 0, 0, 0.5], ["P", "8d", 0.1986, 0.25, 0.125]], "relaxed_in": "r²SCAN", "starting_structure": "a calculated one from the Materials Project"}, "ground_state": {"method": "r²SCAN", "program": "our DFT code", "energy_above_hull_meV_per_atom": 5, "magnetic_order": "none"}, "notes_on_the_results": {"notes": ["Aligned by the mean electrostatic potential, HSE06's valence-band top lies 0.28 eV below r²SCAN's, and its conduction-band bottom 0.14 eV above r²SCAN's, whose gap is 1.21 eV with the supercell's settings. These values leave out spin–orbit coupling, which narrows the ground state's gap by 0.03 eV. Unless it is said below, a deep level stays put while those edges move, so its depth changes by that edge's shift.", "The level (+1/−1) takes more than one electron at once (negative U), and there the charge 0 lies 0.21 eV higher.", "At a charge of −1, it has 1 P at 2.14 Å, 1 Be at 2.27 Å and 1 Sn at 2.34 Å. At a charge of +1, it has 1 Be at 2.01 Å and 2 P at 2.14 to 2.17 Å, and one Be atom has moved 0.9 Å away from it.", "These energies put the crystal 5 meV per atom above its competing phases of other formulas, which is within the functional's error, so it is taken as level with them, which narrows the chemical potentials' range or fixes them. From its element at 0 K, whatever else that would form, it costs 0.11 eV less.", "At a charge of −1 the defect can capture a hole from the valence-band top, which frees 0.99 eV. The atoms then move, by 2.6 amu^½ Å in mass-weighted distance, and give 0.23 eV to phonons, so the emission peaks at 0.76 eV. Of that relaxation, 0.03 eV is the correction for the cell's size, mostly for the ions' polarisation beyond it. The motion and its forces are only those within the cell. By the forces that set off that motion, the phonons' mean energy is 36 meV, and so the Huang–Rhys factor is 6.5. That makes the band 0.21 eV wide at half its height in the cold, and 0.28 eV at 300 K. The two states' parabolas cross 0.63 eV up, which is the classical barrier to capture without light. Any error in HSE06's gap passes into these energies. This capture is at the level (0/−1), 0.99 eV above the valence-band top and 0.65 eV below the conduction-band bottom. That isn't among the levels above, since the state at a charge of 0 misses being stable by 0.21 eV where it comes nearest. In that state, with one unpaired electron and 36% of the atoms' spin on one P, it has 1 P at 2.12 Å, 1 Be at 2.32 Å and 1 Sn at 2.39 Å. Stiff modes rule the phonons' mean energy, so the Huang–Rhys factor is a lower bound. In our tests in GaN, this method's emission peaks were 0.15 to 0.9 eV too low.", "With the Fermi level at the valence-band top, the formation energy is 3.24 eV at a charge of +3. By these runs that charge is never stable, and in a larger cell the defect may not keep it."]}, "run_times": {"this_property": ["Our DFT code, r²SCAN single point (8 atoms, 75 k-points): 6 s on 4 vCPUs (Intel Xeon Platinum 8488C).", "Our DFT code, HSE06 single point with band energies (8 atoms, 5×5×5 k-mesh, bands at 3 k-points): 62 s on 16 vCPUs (AMD EPYC).", "Our DFT code, r²SCAN single point with band energies (8 atoms, 147 k-points, bands at 4 k-points): 7 s on 4 vCPUs (AMD EPYC).", "Our DFT code, r²SCAN DFPT Γ-point phonons, permittivity and Born charges with their ground state (8 atoms, 147 k-points, 8×8×8 k-mesh for the density and further k-points of its own for the field's response): 29 s on 16 vCPUs (AMD EPYC).", "pydefect, finite-size charge corrections, 25 runs: 2 to 3 s each on 4 vCPUs (AMD EPYC), summing to 64 s.", "Its runs, timed or not, include those on the perfect crystal, and any on an element, but not those behind its hull of competing phases."]}}